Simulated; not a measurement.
{"formula": "BiPS4", "space_group": "Ibca", "property": "point defect", "of": {"defect": "interstitial S"}, "method": {"name": "r²SCAN+rVV10 supercell at one k-point, searched from several starting structures in PBEsol, corrected for its size, and set against HSE06's band edges", "program": "VASP 6.6.1, with our DFT code for the band edges and the permittivity, and pydefect 0.10.1 for the correction", "known_error": "This sort of defect wasn't checked systematically, but donors' levels deeper than 0.1 eV were 0.4 eV from measured ones on average, and anion vacancies' 0.6 eV; formation energies were 0.5 eV off for Schottky and Frenkel pairs, nearly all in halides, and a like calculation of neutral oxygen vacancies was 0.8 eV off."}, "notes": ["Charges from +2 to −2 were calculated, in a supercell of 48 atoms whose images lie 10.6 Å apart. There, at one mean-value k-point, away from Γ, VASP relaxed 16 defect structures with PBEsol, and then, with r²SCAN+rVV10, the best at each charge that the defect held. A relaxation stops, often at its first step in the second functional, once it is predicted to gain under 4 meV more in the first or 8 meV in the second, and that gain is counted. One that runs out of steps may have up to 50 meV left. The size correction (after Kumagai and Oba) uses a static permittivity taken as 25 to 96 by axis. In our DFT code's perturbation theory with r²SCAN a polar vibration is too near zero in frequency to fix the permittivity, and that vibration is taken as real and very soft.", "Each charge's spin was chosen at a k-point that splits degenerate levels, and in PBEsol unless another came close there, so a higher one may be the true one. Only its likeliest places were calculated, so a lower one may have been missed. Only the nearest neighbours are listed, so longer bonds may be left out.", "The remaining notes are on the crystal's structure and ground state.", "Without spin–orbit coupling, the gap in r²SCAN+rVV10 of a compound of Pb, Bi or Po can be far wider than the real one, as it is in PbTe and Bi₂Te₃.", "With spin–orbit coupling a gap in r²SCAN+rVV10 is usually too narrow, so it needn't be nearer the real one than the gap without."], "caution": "The crystal's structure or ground state is in some doubt; see the notes after the results.", "structure": {"cell": {"a": 11.058, "b": 10.6, "c": 19.535}, "sites": [["Bi", "8e", 0, 0.25, 0.1059], ["Bi", "8e", 0, 0.25, 0.3624], ["P", "8c", 0.0366, 0, 0.25], ["P", "8d", 0.25, 0.2814, 0], ["S", "16f", 0.0707, 0.0046, 0.6646], ["S", "16f", 0.0958, 0.1108, 0.4964], ["S", "16f", 0.1409, 0.1584, 0.2578], ["S", "16f", 0.2404, 0.1738, 0.0864]], "relaxed_in": "r²SCAN+rVV10", "starting_structure": "a measured one from the Crystallography Open Database"}, "values": {"host_band_gap_eV": 2.29, "stable_charges": [2, 0, -2], "transition_levels": [{"charges": "+2/0", "above_valence_band_eV": 1.23, "below_conduction_band_eV": 1.05}, {"charges": "0/-2", "above_valence_band_eV": 2.11, "below_conduction_band_eV": 0.18}], "formation_energy_with_fermi_level_at_valence_band_top_eV": {"+2": -1.52, "+1": 0.06, "0": 0.95, "-1": 3.93, "-2": 5.17}, "formation_energy_with_fermi_level_in_mid_gap_eV": 0.77, "growth_for_these_energies": {"favours_the_defect": "most", "chemical_potentials_from_elements_at_0_K_eV": {"S": 0.0}, "in_equilibrium_with": ["elemental S"]}, "opposite_growth": {"chemical_potentials_from_elements_at_0_K_eV": {"S": -0.35}, "in_equilibrium_with": ["solid Bi₂S₃ from the Materials Project", "solid Bi₄(P₂S₆)₃ (structure by analogy)"], "adds_to_formation_energy_eV": 0.35}, "capture_of_a_carrier": {"charge_before": 1, "captures": "electron", "zero_phonon_line_eV": 1.4, "relaxation_energy_eV": 0.42, "mean_phonon_energy_meV": 34, "huang_rhys_factor": 12.5, "classical_barrier_to_nonradiative_capture_eV": 0.56, "emission_peak_if_radiative_eV": 0.98, "emission_width_at_300_K_eV": 0.37}}, "ground_state": {"method": "r²SCAN+rVV10", "program": "our DFT code", "energy_above_hull_meV_per_atom": 0, "magnetic_order": "none"}, "notes_on_the_results": {"notes": ["Aligned by the mean electrostatic potential, HSE06's valence-band top lies 0.38 eV below r²SCAN+rVV10's, and its conduction-band bottom 0.13 eV above r²SCAN+rVV10's, whose gap is 1.78 eV with the supercell's settings. These values leave out spin–orbit coupling, which narrows the ground state's gap by 0.38 eV. Unless it is said below, a deep level stays put while those edges move, so its depth changes by that edge's shift.", "The level (+2/0) takes more than one electron at once (negative U), and there the charge +1 lies 0.35 eV higher. The level (0/−2) takes more than one electron at once (negative U), and there the charge −1 lies 0.87 eV higher.", "At a charge of −2, it has 1 P at 2.24 Å and 2 Bi at 2.70 to 2.86 Å, and one S atom has moved 1.3 Å away from it. At a charge of 0, it has 1 S at 2.00 Å. At a charge of +2, it has 2 S at 2.06 Å, and 2 S atoms have moved 0.6 to 0.8 Å off their sites.", "At a charge of +1 the defect can capture an electron from the conduction-band bottom, which frees 1.40 eV. The atoms then move, by 3.2 amu^½ Å in mass-weighted distance, and give 0.42 eV to phonons, so the emission peaks at 0.98 eV. Of that relaxation, 0.19 eV is the correction for the cell's size, mostly for the ions' polarisation beyond it. The motion and its forces are only those within the cell. By the forces that set off that motion, the phonons' mean energy is 34 meV, and so the Huang–Rhys factor is 13. That makes the band 0.28 eV wide at half its height in the cold, and 0.37 eV at 300 K. The two states' parabolas cross 0.56 eV up, which is the classical barrier to capture without light. Any error in HSE06's gap passes into these energies. This capture is at the level (+1/0), 0.89 eV above the valence-band top and 1.40 eV below the conduction-band bottom. That isn't among the levels above, since the state at a charge of +1 misses being stable by 0.35 eV where it comes nearest. In that state, with one unpaired electron and 55% of the atoms' spin on two S, it has 1 S at 1.98 Å. Stiff modes rule the phonons' mean energy, so the Huang–Rhys factor is a lower bound. In our tests in GaN, this method's emission peaks were 0.15 to 0.9 eV too low.", "At a charge of +2, 0 and −2 at least one starting structure didn't settle, or rearranged the whole cell, and is left out. That near the conduction-band bottom, and at so high a charge, (0/−2) may not lie in the gap at all, given the error of the correction for the cell's size.", "With the Fermi level less than 0.76 eV above the valence-band top its energy is below zero, so it would form until it had pushed the Fermi level back.", "The remaining notes are on the crystal's structure and ground state.", "An estimate puts this formula's other structure higher. It rests on a stored DFT result in our DFT code's r²SCAN+D4, shifted by a fit to the scale of our DFT code's r²SCAN+rVV10. Only the shift depends on a structure that a learned potential relaxed.", "The ground state's band edges weren't searched for again with spin–orbit coupling, so its gap with that may be too wide."]}, "run_times": {"this_property": ["Our DFT code, r²SCAN single point (48 atoms, 12 k-points): 49 s on 4 vCPUs (AMD EPYC).", "Our DFT code, r²SCAN single point (48 atoms, 32 k-points): 18 s on 16 vCPUs (AMD EPYC).", "Our DFT code, r²SCAN single point with band energies, 4 runs (48 atoms): from 14 s (12 k-points, bands at 4 k-points) to 41 s (12 k-points, bands at 37 k-points) on 16 vCPUs (AMD EPYC), summing to 89 s.", "Our DFT code, HSE06 single point with band energies (48 atoms, 9 k-points, bands at 2 k-points): 4.8 min on 32 vCPUs (AMD EPYC).", "Our DFT code, r²SCAN DFPT Γ-point phonons, permittivity and Born charges with their ground state (48 atoms, 16 k-points, further k-points of its own for the field's response): 6.0 min on 16 vCPUs (AMD EPYC).", "Our DFT code, r²SCAN DFPT Γ-point phonons with their ground state (48 atoms, 72 k-points): 21 min on 16 vCPUs (AMD EPYC).", "pydefect, finite-size charge corrections, 19 runs: 2 to 4 s each on 4 vCPUs (AMD EPYC), summing to 42 s.", "Its runs, timed or not, include those on the perfect crystal, and any on an element, but not those behind its hull of competing phases."]}}